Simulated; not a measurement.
{"formula": "In2Ti2O7", "space_group": "C2/m", "property": "point defect", "of": {"defect": "Sn on In's site"}, "method": {"name": "r²SCAN supercell at one k-point, searched from several starting structures in PBEsol, corrected for its size, and set against HSE06's band edges", "program": "VASP 6.6.1, with our DFT code for the band edges and the permittivity, and pydefect 0.10.1 for the correction"}, "notes": ["Charges from +1 to −1 were calculated, in a supercell of 66 atoms whose images lie 10.4 Å apart. There, at one mean-value k-point, away from Γ, VASP relaxed eleven defect structures with PBEsol, and then, with r²SCAN, the best at each charge that the defect held. A relaxation stops, often at its first step in the second functional, once it is predicted to gain under 4 meV more in the first or 8 meV in the second, and that gain is counted. One that runs out of steps may have up to 50 meV left. The size correction (after Kumagai and Oba) uses a static permittivity of 10.6 to 18.1 by axis.", "Only the nearest neighbours are listed, so longer bonds may be left out. In such a compound of Ti, HSE06's gap may be too wide as well as too narrow, and the levels' depths err with it. The edges' error also passes into the formation energies of charged states, and of those with a shallow or localised carrier.", "The remaining notes are on the crystal's structure and ground state.", "In a wide-gap oxide of Ti, V, Nb, Ta, Mo or W, the gap in r²SCAN is typically 0 to 15% below the measured edge of absorption, by our tests."], "caution": "Some of these results are doubtful; see the notes after them.", "values": {"host_band_gap_eV": 4.86, "stable_charges": [1, -1], "further_charges_may_be_stable": true, "transition_levels": [{"charges": "+1/-1", "above_valence_band_eV": 4.03, "below_conduction_band_eV": 0.84}], "formation_energy_with_fermi_level_at_valence_band_top_eV": {"+1": -3.08, "-1": 4.97}, "formation_energy_with_fermi_level_in_mid_gap_eV": -0.65, "growth_for_these_energies": {"favours_the_defect": "most", "chemical_potentials_from_elements_at_0_K_eV": {"Sn": 0.0, "In": -0.42}, "in_equilibrium_with": ["the phases into which the crystal would decompose, in its place", "elemental Sn", "solid In₂O₃ from the Materials Project", "solid SnO₂ from the Materials Project"]}}, "structure": {"cell": {"a": 6.493, "b": 9.064, "c": 5.208, "beta": 100.72}, "sites": [["In", "4g", 0, 0.3117, 0], ["Ti", "4i", 0.2501, 0, 0.3994], ["O", "2c", 0, 0, 0.5], ["O", "4i", 0.429, 0, 0.7271], ["O", "8j", 0.2322, 0.1699, 0.2062]], "relaxed_in": "r²SCAN", "starting_structure": "a calculated one, made by putting other elements into a structure from the Materials Project or the Crystallography Open Database and relaxing it with the learned potential PET-OMat"}, "ground_state": {"method": "r²SCAN", "program": "our DFT code", "energy_above_hull_meV_per_atom": 33, "magnetic_order": "none"}, "notes_on_the_results": {"notes": ["Aligned by the mean electrostatic potential, HSE06's valence-band top lies 0.67 eV below r²SCAN's, and its conduction-band bottom 0.39 eV above r²SCAN's, whose gap is 3.80 eV with the supercell's settings. Unless it is said below, a deep level stays put while those edges move, so its depth changes by that edge's shift.", "The level (+1/−1) takes more than one electron at once, but there the charge 0 lies 0.07 eV higher with its electron self-trapped (and its self-interaction taken out), so near that a negative U isn't shown.", "At a charge of +1, it has 6 O at 2.04 to 2.12 Å, where In had 6 O at 2.12 to 2.21 Å. At a charge of −1, it has 6 O at 2.30 to 2.43 Å, where In had 6 O at 2.12 to 2.21 Å.", "These energies put the crystal 33 meV per atom above its competing phases of other formulas, so it is taken as level with them, which narrows the chemical potentials' range or fixes them.", "The following capture's numbers are only for information, and aren't settled, since one of its two states is never stable. At a charge of 0 the defect can capture a hole from the valence-band top, which frees 4.09 eV. The atoms then move, by 2.0 amu^½ Å in mass-weighted distance, and give 0.97 eV to phonons, so the emission peaks at 3.12 eV. Of that relaxation, 0.32 eV is the correction for the cell's size, mostly for the ions' polarisation beyond it. The motion and its forces are only those within the cell. By the forces that set off that motion, the phonons' mean energy is 70 meV, and so the Huang–Rhys factor is 14. That makes the band 0.61 eV wide at half its height in the cold, and 0.66 eV at 300 K. The two states' parabolas cross 2.5 eV up, which is the classical barrier to capture without light. Any error in HSE06's gap passes into these energies. This capture is at the level (+1/0), 4.09 eV above the valence-band top and 0.77 eV below the conduction-band bottom. That isn't among the levels above, since the state at a charge of 0 misses being stable by 0.07 eV where it comes nearest. In that state the electron traps itself. 32% of its orbital is on one Sn, with 12% in all on two Ti and 13% in all on two O nearby. The Sn's 6 bonds to O, of 2.04 to 2.12 Å, lengthen by between 0.09 and 0.12 Å.", "With the Fermi level at the valence-band top, the formation energy is 1.01 eV at a charge of 0. By these runs that charge is never stable.", "O₂ is taken as no richer than at 1000 K and 1 bar, and all else is at 0 K. With the Fermi level less than 3.08 eV above the valence-band top its energy is below zero, so it would form until it had pushed the Fermi level back."], "on_the_method": {"known_error": "Twenty donors' levels were 0.15 eV from measured ones on average, but the seven deeper than 0.1 eV were 0.4 off and the worst 1.4; formation energies were 0.5 eV off for Schottky and Frenkel pairs, nearly all in halides, and a like calculation of neutral oxygen vacancies was 0.8 eV off."}}, "run_times": {"this_property": ["Our DFT code, r²SCAN single point (11 atoms, 64 k-points): 7 s on 4 vCPUs (AMD EPYC).", "Our DFT code, HSE06 single point with band energies (11 atoms, 36 k-points, bands at 5 k-points): 35 s on 16 vCPUs (AMD EPYC).", "Our DFT code, r²SCAN single point with band energies (11 atoms, 144 k-points, bands at 4 k-points): 9 s on 4 vCPUs (AMD EPYC).", "Our DFT code, r²SCAN DFPT Γ-point phonons, permittivity and Born charges with their ground state (11 atoms, 64 k-points, further k-points of its own for the field's response): 20 s on 16 vCPUs (AMD EPYC).", "pydefect, finite-size charge corrections, 16 runs: 2 to 4 s each on 4 vCPUs (AMD EPYC), summing to 38 s.", "Its runs, timed or not, include those on the perfect crystal, and any on an element, but not those behind its hull of competing phases."]}}